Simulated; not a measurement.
{"formula": "Sm3InS6", "space_group": "Pnnm", "property": "surface energy and band edges", "of": {"face": "(1 1 0)", "terminations": ["S, with SmS at 0.39 Å beneath it as cut", "S, with In2S2 at 0.11 Å beneath it as cut"]}, "method": {"name": "r²SCAN on a slab", "program": "our DFT code"}, "notes": ["The cut breaks 11.8 Sm–S (2.78 to 3.08 Å) and 3.6 In–S (2.46 to 2.73 Å) bonds per nm², for the two new faces together.", "The slab's two sides differ, so its energy and stress are their means, and any pair of numbers is in the order of the terminations.", "The slab is bare and stoichiometric. A learned potential (PET-OMat) chose its cut.", "The remaining notes are on the crystal's structure and ground state.", "Sm is calculated as trivalent, with its 4f electrons held in the core, so their moment and levels are left out. Its PAW file is pslibrary's, regenerated with an added f projector that was set by agreement with VASP.", "Sm's empty 4f level may really lie below the conduction band, and narrow the gap.", "The gap in r²SCAN is typically 20 to 30% too narrow, by our tests."], "caution": "Some of these results are doubtful; see the notes after them.", "structure": {"cell": {"a": 13.709, "b": 16.65, "c": 3.918}, "sites": [["Sm", "4g", 0.2482, 0.1059, 0], ["Sm", "4g", 0.311, 0.8538, 0], ["Sm", "4g", 0.4597, 0.2768, 0], ["In", "2a", 0, 0, 0], ["In", "2c", 0, 0.5, 0], ["S", "4g", 0.1114, 0.2528, 0], ["S", "4g", 0.1121, 0.885, 0], ["S", "4g", 0.182, 0.7135, 0], ["S", "4g", 0.1896, 0.4801, 0], ["S", "4g", 0.4054, 0.584, 0], ["S", "4g", 0.4794, 0.1034, 0]], "relaxed_in": "r²SCAN", "starting_structure": "a measured one from the Crystallography Open Database", "slab": {"atoms": 80, "thickness_A": 21.2, "surface_cell": {"a": 3.92, "b": 21.57, "gamma": 90.0}}}, "values": {"mean_surface_energy_J_per_m2": null, "ionisation_energy_eV": null, "electron_affinity_eV": null}, "ground_state": {"method": "r²SCAN", "program": "our DFT code", "energy_above_hull_meV_per_atom": 0, "magnetic_order_without_4f_moments": "none"}, "notes_on_the_results": {"notes": ["As cut, the slab has an electric field inside, from a polar cut or from charge that passes between its sides, and it wasn't relaxed. Another termination of this face needn't have one. Such a field tilts a slab's levels, and makes its energy depend on its thickness. So its figures are unreliable, and none is given as a value."], "on_the_method": {"known_error": "None applies, since it gives no value."}}, "run_times": {"this_property": ["The learned potential PET-OMat, first guess at the structure, which DFT may not use (40 atoms): 12 s on 4 vCPUs (Intel Xeon).", "The learned potential PET-OMat, screening and relaxations of candidate slabs, 3 runs (at most 128 atoms): from 2.6 min (1 face) to 6.3 min (11 faces) on 16 vCPUs, summing to 12 min.", "Our DFT code, r²SCAN single point, 21 runs: from 16 s (40 atoms, 5 k-points, cell with vacuum) to 4.8 min (80 atoms, 42 k-points, cell with vacuum) on 16 vCPUs, summing to 24 min.", "Our DFT code, r²SCAN single point, 3 runs (40 atoms): from 31 s (18 k-points) to 43 s (64 k-points) on 4 vCPUs, summing to 1.9 min.", "Our DFT code, r²SCAN relaxation in a fixed cell, 6 runs (cell with vacuum): from 27 s (40 atoms, 5 k-points, 5 steps) to 3.7 min (160 atoms, 6 k-points, 5 steps) on 16 vCPUs, summing to 11 min.", "Our DFT code, r²SCAN relaxation in a fixed cell, 2 runs (cell with vacuum): 6 s (40 atoms, 5 k-points, 8 steps) and 7 s (80 atoms, 6 k-points, 7 steps) on one H100 GPU.", "Our DFT code, r²SCAN single point with band energies, 5 runs: from 13 s (40 atoms, 24 k-points, bands at 1 k-point) to 8.2 min (160 atoms, 12 k-points, bands at 14 k-points, cell with vacuum) on 16 vCPUs (AMD EPYC), summing to 16 min.", "Our DFT code, r²SCAN single point with band energies (40 atoms, 10 k-points, bands at 1 k-point): 23 s on 4 vCPUs (Intel Xeon).", "Our DFT code, HSE06 single point with band energies (40 atoms, 10 k-points, bands at 2 k-points): 4.3 min on 32 vCPUs (Intel Xeon).", "Our DFT code, HSE06 single point, 3 runs (40 atoms, cell with vacuum): from 11 min (5 k-points) to 33 min (10 k-points) on 16 vCPUs (AMD EPYC), summing to 58 min.", "Our DFT code, HSE06 single point (80 atoms, 6 k-points, cell with vacuum): 2.0 h on 32 vCPUs (AMD EPYC).", "Together these used 98 vCPU-hours and 13 s of an H100.", "These runs were for 5 cuts of its faces together."]}}